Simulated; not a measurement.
{"formula": "Ni21SnB20", "space_group": "Pm-3m", "property": "relaxed structure and formation energy", "method": {"name": "r²SCAN", "program": "dft", "known_error": "On alloys and other crystals with few anions or none in our tests, it missed measured formation enthalpies by 0.05 eV per atom and volumes by 1.5% on average. Its competing phases and elements may have used any of our builds. Put on one zero, their energies agreed within 0.13 meV per atom in nine of ten, but about one magnetic run in fifty ended in another state."}, "notes": ["A learned potential took the relaxation's first steps, and DFT finished it. No distortion of lower symmetry was looked for, except any that an order of spins or orbitals brings, so the crystal may be unstable against one.", "The values with spin–orbit coupling rest on a further run, with no atom moved. All the others leave it out.", "The hull is built from a list of measured and predicted phases of these elements, in the same method. Most of those were relaxed by a learned potential and then loosely by DFT, which in a few left the potential's cell as it was.", "In our tests the cohesive energies of 22 transition metals missed by 0.4 eV per atom on average, and a compound carries its elements' errors in proportion.", "The states at the Fermi level are averaged over about 0.1 eV.", "A label such as Ni1 counts that element's sites, in the structure's order.", "Our list of phases has no other structure of this formula, so none was compared.", "r²SCAN puts grey tin, the reference for Sn, about 0.1 eV per atom too far below white tin, the metal (against the real difference in Mehl et al., arXiv:2010.07168). So a metal's formation energy can be about 0.1 eV too high for each Sn atom, as our fit to measured intermetallics also finds, with a wide scatter. That changes its energy above the hull only where elemental Sn is a competing phase."], "structure": {"cell": {"a": 7.129}, "sites": [["Ni", "3c", 0, 0.5, 0.5], ["Ni", "6e", 0.265, 0, 0], ["Ni", "12j", 0.5, 0.2069, 0.2069], ["Sn", "1b", 0.5, 0.5, 0.5], ["B", "8g", 0.2074, 0.2074, 0.2074], ["B", "12i", 0, 0.3014, 0.3014]], "relaxed_in": "r²SCAN", "before_relaxation": {"source": "a measured one from the Crystallography Open Database", "space_group": "Pm-3m", "cell": {"a": 7.183}, "sites": [["Ni", "3c", 0, 0.5, 0.5], ["Ni", "6e", 0.2676, 0, 0], ["Ni", "12j", 0.5, 0.2112, 0.2112], ["Sn", "1b", 0.5, 0.5, 0.5], ["B", "8g", 0.204, 0.204, 0.204], ["B", "12i", 0, 0.3033, 0.3033]]}}, "values": {"formation_energy_eV_per_atom": -0.234, "energy_above_hull_meV_per_atom": 14, "cohesive_energy_eV_per_atom": 5.59, "band_gap_eV": 0.0, "states_at_fermi_level_per_eV_per_atom": 0.49, "unenhanced_sommerfeld_coefficient_mJ_per_K2_per_mol_of_atoms": 1.15, "density_g_per_cm3": 7.18, "volume_Å3_per_atom": 8.63, "magnetic_order": "none", "formation_energy_with_spin_orbit_eV_per_atom": -0.233, "band_gap_with_spin_orbit_eV": 0.0, "states_at_fermi_level_with_spin_orbit_per_eV_per_atom": 0.5, "dimensions_of_bonding": 3, "is_polar": false, "nearest_neighbours_Å": {"B–B": 1.76, "Ni–B": 2.0, "Ni–Sn": 2.96}, "neighbours": {"Ni1": "4 B at 2.00 Å and 8 Ni at 2.56 Å", "Ni2": "8 B (4 at 2.13 and 4 at 2.16 Å) and 8 Ni (4 at 2.67 and 4 at 2.68 Å)", "Ni3": "6 B (2 at 2.09 and 4 at 2.15 Å), 10 Ni at 2.56 to 2.96 Å and 1 Sn at 2.96 Å", "Sn": "12 Ni at 2.96 Å [cuboctahedron]", "B1": "3 B at 1.76 Å and 6 Ni (3 at 2.09 and 3 at 2.13 Å)", "B2": "2 B at 1.76 Å (115° apart) and 7 Ni (1 at 2.00, 4 at 2.15 and 2 at 2.16 Å)"}, "lowest_mixture_of_other_formulas": [{"formula": "Ni4B3", "space_group": "Pnma", "share_of_atoms": 0.875, "formation_energy_eV_per_atom": -0.283, "structure_is_from": "the Materials Project"}, {"formula": "B", "share_of_atoms": 0.101}, {"formula": "Sn", "share_of_atoms": 0.024}], "energy_above_that_mixture_meV_per_atom": 14}, "measured": ["Measured at 295 K: a = 7.183 Å (Wagner et al., Dalton Transactions, 2017; COD 7044338). The relaxed volume is 2.2% smaller. In the measured cell, the relaxed fractional coordinates put every atom within 0.05 Å of its measured place.", "Measured: volume 8.83 Å³/atom (295 K, diffraction).", "Measured: volume 8.80 Å³/atom (100 K, diffraction)."], "notes_on_the_results": {"notes": ["The formation energy is relative to ferromagnetic fcc Ni, grey Sn and α-rhombohedral B.", "The relaxed crystal is itself among the listed phases, and the Materials Project or the COD lists a sample in its space group.", "No lower state came from starting with parallel or opposed spins."]}, "run_times": {"relaxation_and_ground_state": ["The learned potential PET-OMat, first guess at the structure, which DFT may not use (42 atoms): 11 s on 4 vCPUs (Intel Xeon).", "r²SCAN single point, 3 runs (42 atoms): from 16 s (5×5×5 k-mesh, light settings) to 32 s (32 k-points, spin-polarised) on 4 vCPUs (AMD EPYC), summing to 69 s.", "r²SCAN single point, 12 runs: from 9 s to 79 s (both of those: 42 atoms, 5×5×5 k-mesh, spin-polarised, light settings) on 16 vCPUs (AMD EPYC), summing to 4.1 min.", "r²SCAN relaxation (42 atoms, 108 k-points, 5 steps): 16 s on 16 vCPUs (AMD EPYC).", "r²SCAN single point with band energies (42 atoms, 128 k-points, bands at 51 k-points): 25 s on 16 vCPUs (AMD EPYC).", "r²SCAN single point with density of states (42 atoms, 54 k-points, 432-point k-mesh for the density of states): 13 s on 16 vCPUs (AMD EPYC).", "r²SCAN+SOC single point with density of states (42 atoms, 54 k-points, 432-point k-mesh for the density of states): 54 s on 16 vCPUs (AMD EPYC).", "Together these used 1.7 vCPU-hours."]}}